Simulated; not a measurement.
{"material": "Ce(001) on HfN(110) (rock salt structure)", "family": "metal films on conducting carbides and nitrides", "design": {"metal": "Ce(001)", "substrate": "HfN(110)"}, "interface": "Ce(001) on HfN(110) (rock salt structure)", "metal_structure": "fcc", "model": "A clean film on a clean face, at 0 K. It is strained to a common cell with at least six of its atoms to a layer, and never to a smaller one or a multiple of that, even where the two lattices match, so it usually meets the face at many different sites. The work of adhesion is the work to part them, or twice the metal's surface energy if that is less. The contact angle follows from it by the Young–Dupré equation.", "method": "r²SCAN+rVV10 with PAW at 450 eV, in the DFT code. The learned potential PET-MAD searched for the face's reconstruction and the film's placing, and DFT relaxed the lowest that it found, with the ceramic's lower half held and the film's outer layers rigid. There is no dipole correction. Each material's crystal and surface energy, and an insulator's band edges, were calculated once beforehand, and aren't among this design's timed runs.", "check_against_measurements": {"summary": "The work of adhesion was compared with published wetting, mostly read at second hand (Samsonov 1980, Xiao 1996, Nicholas 1998, Frage 2002, and others). Nearly all is of liquid drops, whose works were divided by 0.78, the median ratio of the liquids' measured tensions to the calculated surface energies. Only six pairs on these crystals were scored, too few for a verdict. Changes between Ag, Cu, Co and Ni on TiN were 0.89 J/m² off, against 1.68 for predicting none. The one change of substrate was 2.7 J/m² off, against a single doubtful angle for Co on ZrN, so the least change is supported only for a change of metal. On TiN and TiC, Ag, Cu, Co and Sn came out 0.5 to 1.2 J/m² too high. Pairs that reacted in the laboratory or were disputed were left out, though some are allowed here, such as Co on TiC. The angle was not scored, and the height is unchecked. Those six are all on the rock salt structure. Two that were found later, Cu on Mo₂C and Ag on Ti₂SnC, were missed by 0.1 and 0.2 J/m². The second was calculated to wet fully, so its value is just twice silver's surface energy. The other structures are unchecked, as are films of Sb, Bi and compounds.", "properties": {"work of adhesion": {"bar": "missed, with an error in a change of 1.30 J/m² where at most 0.45 was allowed, on 4 independent changes where 8 were needed", "least_change_taken_as_resolved": "1.5 J/m²"}}}, "caution": "Some of these results are doubtful; see the notes after them.", "work_of_adhesion_J_per_m2": 2.92, "work_to_part_J_per_m2": 3.56, "work_to_part_before_sides_relax_J_per_m2": 4.27, "work_to_part_by_PET_MAD_J_per_m2": 3.22, "given_back_as_sides_relax_J_per_m2": {"film": 0.65, "ceramic": 0.06}, "contact_angle_degrees": 0, "metal_surface_energy_J_per_m2": 1.46, "ceramic_surface_energy_mean_of_both_faces_J_per_m2": 3.13, "first_layer_above_highest_ceramic_atom_angstrom": 2.33, "first_layer_to_nearest_ceramic_atom": {"Ce–N": {"least_angstrom": 2.46, "mean_angstrom": 2.96, "film_atoms": 10, "film_atoms_near_the_least": 7, "near_means_within_angstrom": 0.35}, "Ce–Hf": {"least_angstrom": 3.29, "mean_angstrom": 3.35, "film_atoms": 10, "film_atoms_near_the_least": 10, "near_means_within_angstrom": 0.35}}, "in_the_top_angstrom_of_a_cell_of_the_bare_face": "1 Hf and 1 N", "area_angstrom2": 100.9, "film_principal_strains": [-0.0229, -0.0327], "angle_as_laid_between_film_shortest_in_plane_bond_and_face_shortest_repeat_degrees": 45.3, "k_mesh": [6, 1, 1], "structure_relaxed_by_PET_MAD": {"cell_angstrom": [[0.0, 4.515, 0.0], [-22.348, 0.0, 0.0], [0.0, 0.0, 28.679]], "elements": ["N", "N", "N", "N", "N", "N", "N", "Hf", "Hf", "Hf", "Hf", "Hf", "Hf", "Hf", "N", "N", "N", "N", "N", "N", "N", "Hf", "Hf", "Hf", "Hf", "Hf", "Hf", "Hf", "N", "N", "N", "N", "N", "N", "N", "Hf", "Hf", "Hf", "Hf", "Hf", "Hf", "Hf", "N", "N", "N", "N", "N", "N", "N", "Hf", "Hf", "Hf", "Hf", "Hf", "Hf", "Hf", "N", "N", "N", "N", "N", "N", "N", "Hf", "Hf", "Hf", "Hf", "Hf", "Hf", "Hf", "N", "N", "N", "N", "N", "N", "N", "Hf", "Hf", "Hf", "Hf", "Hf", "Hf", "Hf", "Ce", "Ce", "Ce", "Ce", "Ce", "Ce", "Ce", "Ce", "Ce", "Ce", "Ce", "Ce", "Ce", "Ce", "Ce", "Ce", "Ce", "Ce", "Ce", "Ce", "Ce", "Ce", "Ce", "Ce", "Ce", "Ce", "Ce", "Ce", "Ce", "Ce", "Ce", "Ce", "Ce", "Ce", "Ce", "Ce", "Ce", "Ce", "Ce", "Ce"], "positions_angstrom": [[-19.157, 2.262, 5.567], [-15.965, 2.262, 5.567], [-12.772, 2.262, 5.567], [-9.58, 2.262, 5.567], [-6.387, 2.262, 5.567], [-3.194, 2.262, 5.567], [-0.002, 2.262, 5.567], [-19.157, 0.004, 5.5], [-15.965, 0.004, 5.5], [-12.772, 0.004, 5.5], [-9.579, 0.004, 5.5], [-6.387, 0.004, 5.5], [-3.194, 0.004, 5.5], [-0.002, 0.004, 5.5], [-17.561, 0.005, 7.036], [-14.368, 0.005, 7.036], [-11.175, 0.005, 7.036], [-7.983, 0.005, 7.036], [-4.79, 0.005, 7.036], [-1.598, 0.005, 7.036], [-20.753, 0.005, 7.036], [-17.561, 2.262, 6.962], [-14.369, 2.262, 6.962], [-11.176, 2.262, 6.962], [-7.983, 2.262, 6.962], [-4.791, 2.262, 6.962], [-1.598, 2.262, 6.962], [-20.754, 2.262, 6.962], [-19.156, 2.258, 8.647], [-15.963, 2.258, 8.647], [-12.77, 2.258, 8.647], [-9.578, 2.258, 8.647], [-6.385, 2.258, 8.647], [-3.193, 2.258, 8.647], [0.0, 2.258, 8.647], [-19.156, 0.0, 8.647], [-15.963, 0.0, 8.647], [-12.77, 0.0, 8.647], [-9.578, 0.0, 8.647], [-6.385, 0.0, 8.647], [-3.193, 0.0, 8.647], [0.0, 0.0, 8.647], [-17.558, 0.002, 10.256], [-14.373, 0.003, 10.257], [-11.182, 0.003, 10.252], [-7.974, 0.003, 10.253], [-4.784, 0.001, 10.257], [-1.598, 0.001, 10.257], [-20.751, 0.001, 10.254], [-17.557, 2.26, 10.264], [-14.378, 2.261, 10.267], [-11.186, 2.261, 10.251], [-7.975, 2.261, 10.251], [-4.784, 2.26, 10.267], [-1.605, 2.26, 10.264], [-20.755, 2.26, 10.257], [-19.144, 2.257, 11.851], [-15.97, 2.257, 11.872], [-12.791, 2.259, 11.849], [-9.579, 2.26, 11.826], [-6.366, 2.257, 11.851], [-3.188, 2.256, 11.871], [-0.011, 2.257, 11.849], [-19.158, -0.001, 11.907], [-15.97, -0.001, 11.919], [-12.79, 0.002, 11.907], [-9.582, 0.002, 11.894], [-6.375, 0.0, 11.909], [-3.196, -0.002, 11.916], [-0.004, -0.001, 11.905], [-17.566, -0.002, 13.438], [-14.388, 0.0, 13.458], [-11.172, 0.005, 13.389], [-7.99, 0.004, 13.39], [-4.773, 0.001, 13.458], [-1.594, -0.002, 13.43], [-20.754, 0.0, 13.405], [-17.562, 2.258, 13.457], [-14.382, 2.26, 13.458], [-11.18, 2.262, 13.398], [-7.979, 2.261, 13.398], [-4.775, 2.258, 13.461], [-1.592, 2.257, 13.454], [-20.751, 2.258, 13.412], [-11.534, 2.274, 16.608], [-9.586, 4.512, 15.395], [-15.999, -0.002, 15.417], [-12.771, 4.517, 15.344], [-20.746, 2.253, 16.622], [-19.161, 4.512, 15.38], [-25.476, -0.003, 15.399], [-22.358, 4.512, 15.378], [-29.986, 2.267, 16.6], [-28.747, 4.512, 15.342], [-12.157, 4.589, 18.732], [-9.574, 2.282, 18.608], [-16.296, 4.496, 18.11], [-14.292, 2.278, 17.397], [-20.829, 4.55, 18.456], [-18.035, 2.256, 17.833], [-25.451, 4.446, 18.136], [-23.421, 2.277, 17.68], [-29.334, 4.572, 18.708], [-27.116, 2.273, 17.414], [-11.847, 2.216, 20.869], [-9.613, 4.474, 20.869], [-16.317, 2.216, 20.869], [-14.082, 4.474, 20.869], [-20.787, 2.216, 20.869], [-18.552, 4.474, 20.869], [-25.256, 2.216, 20.869], [-23.022, 4.474, 20.869], [-29.726, 2.216, 20.869], [-27.491, 4.474, 20.869], [-11.847, 4.474, 23.18], [-9.613, 2.216, 23.18], [-16.317, 4.474, 23.18], [-14.082, 2.216, 23.18], [-20.787, 4.474, 23.18], [-18.552, 2.216, 23.18], [-25.256, 4.474, 23.18], [-23.022, 2.216, 23.18], [-29.726, 4.474, 23.18], [-27.491, 2.216, 23.18]]}, "structure_relaxed_by_DFT": {"cell_angstrom": [[0.0, 4.515, 0.0], [-22.348, 0.0, 0.0], [0.0, 0.0, 28.679]], "elements": ["N", "N", "N", "N", "N", "N", "N", "Hf", "Hf", "Hf", "Hf", "Hf", "Hf", "Hf", "N", "N", "N", "N", "N", "N", "N", "Hf", "Hf", "Hf", "Hf", "Hf", "Hf", "Hf", "N", "N", "N", "N", "N", "N", "N", "Hf", "Hf", "Hf", "Hf", "Hf", "Hf", "Hf", "N", "N", "N", "N", "N", "N", "N", "Hf", "Hf", "Hf", "Hf", "Hf", "Hf", "Hf", "N", "N", "N", "N", "N", "N", "N", "Hf", "Hf", "Hf", "Hf", "Hf", "Hf", "Hf", "N", "N", "N", "N", "N", "N", "N", "Hf", "Hf", "Hf", "Hf", "Hf", "Hf", "Hf", "Ce", "Ce", "Ce", "Ce", "Ce", "Ce", "Ce", "Ce", "Ce", "Ce", "Ce", "Ce", "Ce", "Ce", "Ce", "Ce", "Ce", "Ce", "Ce", "Ce", "Ce", "Ce", "Ce", "Ce", "Ce", "Ce", "Ce", "Ce", "Ce", "Ce", "Ce", "Ce", "Ce", "Ce", "Ce", "Ce", "Ce", "Ce", "Ce", "Ce"], "positions_angstrom": [[-19.157, 2.262, 5.567], [-15.965, 2.262, 5.567], [-12.772, 2.262, 5.567], [-9.58, 2.262, 5.567], [-6.387, 2.262, 5.567], [-3.194, 2.262, 5.567], [-0.002, 2.262, 5.567], [-19.157, 0.004, 5.5], [-15.965, 0.004, 5.5], [-12.772, 0.004, 5.5], [-9.579, 0.004, 5.5], [-6.387, 0.004, 5.5], [-3.194, 0.004, 5.5], [-0.002, 0.004, 5.5], [-17.561, 0.005, 7.036], [-14.368, 0.005, 7.036], [-11.175, 0.005, 7.036], [-7.983, 0.005, 7.036], [-4.79, 0.005, 7.036], [-1.598, 0.005, 7.036], [-20.753, 0.005, 7.036], [-17.561, 2.262, 6.962], [-14.369, 2.262, 6.962], [-11.176, 2.262, 6.962], [-7.983, 2.262, 6.962], [-4.791, 2.262, 6.962], [-1.598, 2.262, 6.962], [-20.754, 2.262, 6.962], [-19.156, 2.258, 8.647], [-15.963, 2.258, 8.647], [-12.77, 2.258, 8.647], [-9.578, 2.258, 8.647], [-6.385, 2.258, 8.647], [-3.193, 2.258, 8.647], [0.0, 2.258, 8.647], [-19.156, 0.0, 8.647], [-15.963, 0.0, 8.647], [-12.77, 0.0, 8.647], [-9.578, 0.0, 8.647], [-6.385, 0.0, 8.647], [-3.193, 0.0, 8.647], [0.0, 0.0, 8.647], [-17.558, 0.001, 10.267], [-14.375, 0.0, 10.268], [-11.179, -0.0, 10.257], [-7.977, -0.001, 10.257], [-4.781, 0.0, 10.268], [-1.599, 0.001, 10.268], [-20.752, 0.001, 10.258], [-17.562, 2.258, 10.27], [-14.371, 2.258, 10.269], [-11.177, 2.257, 10.263], [-7.979, 2.257, 10.263], [-4.785, 2.258, 10.269], [-1.594, 2.258, 10.269], [-20.752, 2.259, 10.266], [-19.14, 2.26, 11.836], [-15.971, 2.259, 11.837], [-12.79, 2.257, 11.834], [-9.579, 2.255, 11.819], [-6.365, 2.257, 11.834], [-3.185, 2.259, 11.838], [-0.016, 2.26, 11.835], [-19.152, 0.002, 11.91], [-15.969, 0.002, 11.941], [-12.782, -0.001, 11.911], [-9.579, -0.002, 11.9], [-6.374, -0.001, 11.912], [-3.188, 0.001, 11.942], [-0.004, 0.002, 11.91], [-17.57, 0.004, 13.427], [-14.382, 0.001, 13.437], [-11.177, -0.002, 13.374], [-7.98, -0.002, 13.372], [-4.775, 0.001, 13.439], [-1.586, 0.004, 13.427], [-20.752, 0.004, 13.382], [-17.568, 2.262, 13.444], [-14.38, 2.259, 13.44], [-11.179, 2.255, 13.387], [-7.978, 2.255, 13.384], [-4.776, 2.259, 13.441], [-1.588, 2.262, 13.443], [-20.752, 2.261, 13.381], [-11.52, 2.236, 16.678], [-9.578, 4.503, 15.369], [-16.015, 0.02, 15.437], [-12.829, 4.515, 15.347], [-20.749, 2.278, 16.672], [-19.159, 4.523, 15.396], [-25.488, 0.018, 15.44], [-22.346, 4.527, 15.395], [-30.007, 2.238, 16.667], [-28.68, 4.515, 15.349], [-11.775, 4.468, 18.771], [-9.582, 2.217, 18.609], [-16.124, 4.334, 18.144], [-14.252, 2.278, 17.891], [-20.734, 4.448, 18.884], [-18.071, 2.296, 17.801], [-25.388, 4.277, 18.143], [-23.4, 2.312, 17.827], [-29.743, 4.451, 18.77], [-27.273, 2.29, 17.877], [-11.818, 2.178, 20.9], [-9.583, 4.435, 20.9], [-16.288, 2.178, 20.9], [-14.053, 4.435, 20.9], [-20.757, 2.178, 20.9], [-18.522, 4.435, 20.9], [-25.227, 2.178, 20.9], [-22.992, 4.435, 20.9], [-29.697, 2.178, 20.9], [-27.462, 4.435, 20.9], [-11.818, 4.435, 23.211], [-9.583, 2.178, 23.211], [-16.288, 4.435, 23.211], [-14.053, 2.178, 23.211], [-20.757, 4.435, 23.211], [-18.522, 2.178, 23.211], [-25.227, 4.435, 23.211], [-22.992, 2.178, 23.211], [-29.697, 4.435, 23.211], [-27.462, 2.178, 23.211]]}, "work_of_adhesion_is_capped": "The calculated work to part is larger than the metal's own work of cohesion, so the work of adhesion is the latter. The work to part is the interface's, and a margin of under about 0.1 J/m² doesn't settle which would break first.", "notes_on_the_results": {"known_limit": "The work to part is the strained film's, while the metal's surface energy is the unstrained one. The contact angle, the cap on the work of adhesion and any interface energy therefore mix the two, and may be biased where the strain changes the film's area by over 5%, as it does in this cell. The size of that bias wasn't calculated. ", "warnings": ["The first layer's atoms have moved sideways against one another by 1.1 Å in rms, so that layer has turned or rearranged under the rest of the film, and the results are for that structure. In PET-MAD this placing takes 3.22 J/m² to part, against a median of 3.04 for all 16."]}, "run_times": ["search of a film's placings with PET-MAD (124 atoms): 116 s on 16 vCPUs (AMD EPYC).", "r²SCAN+rVV10 relaxation of a slab, 8 runs (40 to 124 atoms): 1,019 to 6,404 s each on 16 vCPUs (AMD EPYC, Intel Xeon).", "r²SCAN+rVV10 relaxation of a slab, 2 runs (84 atoms): 69 to 379 s each on 16 vCPUs (AMD EPYC, Intel Xeon)."]}